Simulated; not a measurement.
{"title": "Surface group's replacement, on hydroxylated monoclinic HfO₂(-111), with 2.3 terminal OH and 2.3 bridging OH per nm²: EtSH replaces a surface OH with SEt, releasing H₂O", "sort": "surface group's replacement", "process": "Steps of this sort occur in a surface's treatment before or during atomic layer deposition. These molecules and this surface are one of many combinations that were calculated for comparison, and need not be a working process.", "equation": "OH* + EtSH → SEt* + H₂O", "notation": "A star marks what is bound to the surface.", "surface": "hydroxylated monoclinic HfO₂(-111), with 2.3 terminal OH and 2.3 bridging OH per nm²", "molecules": ["EtSH, ethanethiol", "H₂O, water"], "series": [{"series": "on several surfaces: EtSH replaces a surface OH with SEt, releasing H₂O", "what_changes": "the surface", "here": "hydroxylated monoclinic HfO₂(-111), with 2.3 terminal OH and 2.3 bridging OH per nm²"}, {"series": "on hydroxylated monoclinic HfO₂(-111), with 2.3 terminal OH and 2.3 bridging OH per nm²: HY replaces a surface OH with Y, releasing H₂O", "what_changes": "the molecule HY", "here": "EtSH"}], "method": {"slab": "The slab was cut from the bulk crystal, with 3 trilayers, of which the lowest is held. Water was split on it, at places that were sought with the learned potential PET-MAD and ranked in r²SCAN+rVV10. Its back has the same ending, which is held too. The cell has r²SCAN+rVV10's own lattice constants. A terminal OH can lean over to bridge two Hf at almost no change of energy, so an adsorbate can move it. On the like face of ZrO₂ every OH is bridging. For this record DFT relaxed all but the 45 held atoms of the slab's 126 (Hf₃₆H₁₂O₇₈), in a periodic cell of 11.87 by 12.09 Å at 114° (1.31 nm²) that is 27.5 Å high.", "dft": "Plane-wave PAW DFT in our DFT code, with a cutoff of 540 eV (around which the plane waves fade out), the Γ point alone, Gaussian smearing of 0.01 eV and a dipole correction. Each gas is one molecule in a box, at the same cutoff. Structures were converged on r²SCAN+rVV10's own forces, to 0.03 eV/Å unless a doubt says otherwise, by our optimiser, in which a learned potential only chooses the next point. Each energy is then a single point with a search for lower electronic states, magnetic ones included. The values in HSE06-D3(BJ), rev-vdW-DF2, RPBE and ωB97M-V are such single points on r²SCAN+rVV10's structures, and not those methods' own minima or saddles. RPBE has no dispersion term, so can put a state that dispersion binds, as it does a large adsorbed molecule, far too high. The values on a finer k-mesh are single points on the same structures. VASP 6.6.1 repeated r²SCAN+rVV10's single points, with its own PAW datasets and a cutoff of 600 eV.", "search": "Paths were searched with the potential PET-MAD (PET-MAD-S 1.6, learned from r²SCAN without spin), with D3(BJ) added. From 3 choices of reacting atoms it relaxed 224 poses with the bonds half made, tried to climb from 32 of them to saddles, and drove the bonds from 20 other starts, and found 37 paths, repeats included. The choices were of these sorts: in place of an OH bonded to one Hf, with the molecule's hydrogen going straight to the OH; in place of an OH bonded to one Hf, with the molecule's proton passed on by an OH bonded to two Hf; at a Hf atom bonded to six O, beside an OH bonded to one Hf, with the molecule's hydrogen going straight to the OH. A second learned potential made 186 further searches for saddles and relaxed 200 poses of the adsorbed gas. 7 of the lowest paths were then tried in DFT. The record gives one that runs downhill from the gas if there is one, and otherwise the lowest, preferring those without side reactions. Each saddle has a negative curvature in DFT, and was followed down on both sides. A lower path, or another reaction altogether, may exist. Any barrier between the gas and the path's start wasn't searched for in DFT.", "zero_point_terms": "They are harmonic, from the vibrations of 20 atoms at and around the reacting bonds, with all the others held. Each is for r²SCAN+rVV10's own states, and needn't suit a method whose value is between others.", "warnings": "The optimiser's points go through the program's interface for dynamics, which can warn of a trajectory's energy whenever the search jumps to an unrelated structure. A real change of electronic state at a given structure shows against its single point, and is then listed as a doubt."}, "known_errors": ["This sort of step hasn't been checked against measurements. Where 17 of our saddles' energies from the gas were set against experiments, mostly for small molecules on silicon and metals, r²SCAN+rVV10 was off by 0.38 eV on average (70% of their mean size), and too low in 16. On the same structures the error was 0.30 eV (55%) in rev-vdW-DF2, 0.28 eV (51%) in RPBE.", "In 97 random steps of this kind, searched with one potential, a second search with twice the tries found a path more than 0.1 eV lower, or one with no barrier, in 16, where barriers averaged 0.9 eV. Three slower ones hadn't ended, and neither search can find a mechanism that wasn't among its routes.", "On our structures, mostly of non-metals, VASP's single points repeated 133 of r²SCAN+rVV10's barriers to 0.008 eV on average (1% of their mean size), and 159 reaction energies to 0.012 eV (1%). A finer k-mesh moved such values by under 0.01 eV on average (under 1%), and by 0.17 eV at most.", "Energies are electronic ones, extrapolated to no smearing, with no zero-point, thermal or entropy terms and no spin–orbit coupling. They hold for this slab and coverage, and the slab's size wasn't varied for this case."], "doubts": ["Some of these results are doubtful; see the notes after them."], "reacting_bonds": {"site_and_mechanism": "at a Hf atom bonded to six O, beside an OH bonded to one Hf, with the molecule's hydrogen going straight to the OH", "bonds_to_form": ["H135–O121", "Hf108–S129"], "bonds_to_break": ["S129–H135"], "bonds_free_to_break_or_stay": ["Hf97–O121"]}, "outcome": "One saddle was found on the path. The path's largest rise is from the adsorbed complex to the products apart.", "values": [{"quantity": "barrier"}, {"quantity": "saddle's energy from the gas"}, {"quantity": "reverse barrier"}, {"quantity": "largest rise", "definition": "Each method's own largest rise from one state to a later one, between the reactants and the products, among the states that it calculated. In r²SCAN+rVV10 it's from the adsorbed complex to the products apart.", "eV": {"r²SCAN+rVV10": 1.2, "HSE06-D3(BJ)": 1.05, "rev-vdW-DF2": 1.08, "RPBE": 0.48, "ωB97M-V": 1.16, "r²SCAN+rVV10 on a finer k-mesh": 1.21, "r²SCAN+rVV10 in VASP": 1.24}, "agreement": "The slab's 4 methods with dispersion span 0.15 eV, or 12% of r²SCAN+rVV10's value.", "zero_point_term_to_add_eV": {"r²SCAN+rVV10": -0.06}}, {"quantity": "adsorption energy", "definition": "The energy of the adsorbed complex less that of the reactants apart. It's negative where the gas binds, before it reacts. Only places near the reacting sites were searched.", "eV": {"r²SCAN+rVV10": -1.12, "HSE06-D3(BJ)": -1.19, "rev-vdW-DF2": -0.97, "RPBE": -0.07, "ωB97M-V": -1.1, "r²SCAN+rVV10 on a finer k-mesh": -1.12, "r²SCAN+rVV10 in VASP": -1.14}, "agreement": "The slab's 4 methods with dispersion agree on the sign, and span 0.22 eV, or 20% of r²SCAN+rVV10's value. RPBE, without dispersion, has the same sign as r²SCAN+rVV10.", "zero_point_term_to_add_eV": {"r²SCAN+rVV10": 0.06}}, {"quantity": "reaction energy", "definition": "The energy of the products apart less that of the reactants apart. It's negative where the step releases energy. The surface after was relaxed from this path's end, and may not be in its lowest form.", "eV": {"r²SCAN+rVV10": 0.08, "HSE06-D3(BJ)": -0.14, "rev-vdW-DF2": 0.11, "RPBE": 0.41, "ωB97M-V": 0.06, "r²SCAN+rVV10 on a finer k-mesh": 0.09, "r²SCAN+rVV10 in VASP": 0.09}, "agreement": "The slab's 4 methods with dispersion disagree on the sign, and span 0.25 eV. RPBE, without dispersion, has the same sign as r²SCAN+rVV10.", "zero_point_term_to_add_eV": {"r²SCAN+rVV10": 0.01}}, {"quantity": "reaction energy to the lowest product found", "definition": "The same equation's energy, to the lowest product of a separate search over sites and conformers, which a learned potential proposed and DFT relaxed. No path to that product was calculated. This case's series take this value. Its route or site, before it relaxed: in place of an OH bonded to one Hf, with the molecule's hydrogen going straight to the OH. In it Hf97 is bonded to O95, O109, O105, O85, O88, O78 and S129; S129 is bonded to C128, Hf97 and Hf107.", "eV": {"r²SCAN+rVV10": -0.15, "HSE06-D3(BJ)": -0.37, "rev-vdW-DF2": -0.1, "RPBE": 0.38, "ωB97M-V": -0.18, "r²SCAN+rVV10 on a finer k-mesh": -0.15, "r²SCAN+rVV10 in VASP": -0.15}, "agreement": "The slab's 4 methods with dispersion agree on the sign, and span 0.27 eV, or 180% of r²SCAN+rVV10's value. RPBE, without dispersion, has the opposite sign to r²SCAN+rVV10."}, {"quantity": "reaction energy before anything leaves", "definition": "The energy of the path's end less that of the reactants apart.", "eV": {"r²SCAN+rVV10": -1.04, "HSE06-D3(BJ)": -1.15, "rev-vdW-DF2": -0.84, "RPBE": 0.0, "ωB97M-V": -1.02, "r²SCAN+rVV10 on a finer k-mesh": -1.04, "r²SCAN+rVV10 in VASP": -1.06}, "agreement": "The slab's 4 methods with dispersion agree on the sign, and span 0.31 eV, or 30% of r²SCAN+rVV10's value.", "zero_point_term_to_add_eV": {"r²SCAN+rVV10": 0.1}}, {"quantity": "desorption energy of what leaves", "definition": "The energy of the products apart less that of the path's end. It includes the surface's relaxation afterwards, and no barrier to it was searched for.", "eV": {"r²SCAN+rVV10": 1.13, "HSE06-D3(BJ)": 1.01, "rev-vdW-DF2": 0.95, "RPBE": 0.41, "ωB97M-V": 1.07, "r²SCAN+rVV10 on a finer k-mesh": 1.13, "r²SCAN+rVV10 in VASP": 1.15}, "agreement": "The slab's 4 methods with dispersion agree on the sign, and span 0.18 eV, or 16% of r²SCAN+rVV10's value. RPBE, without dispersion, has the same sign as r²SCAN+rVV10.", "zero_point_term_to_add_eV": {"r²SCAN+rVV10": -0.1}}], "states": {"about": "All of these are r²SCAN+rVV10's, unless a key names another method. An atom's number is its place in the cell, and a bonded neighbour is any atom within about 1.3 times the sum of the covalent radii, which at a saddle can be a mere contact. Energies count from the surface before the step, with any arriving gas far away. An imaginary wavenumber is from DFT's curvature along a direction that the optimiser's model gave, so its size is a lower limit. Stiff vibrations are the harmonic ones above 1300 cm⁻¹, of the atoms around the reacting bonds alone. A slab's gap and edges are those of the whole thin slab at its k-points, surface states and underside included, so they aren't the material's own. Where a molecule has no bound empty level, its LUMO is a state of its box. The dipole is the whole cell's, and is positive where its positive end is on top.", "in_order": [{"state": "the surface before the step", "is": "a minimum", "lengths_Å": {"Hf97–O121": 2.03}, "stiff_vibrations_per_cm": [3171, 3842], "bonded_neighbours_Å": {"Hf97": "O121 2.03, O95 2.07, O88 2.12, O105 2.15, O109 2.19, O85 2.19, O78 2.33", "Hf108": "O82 1.99, O95 2.05, O115 2.12, O87 2.13, O110 2.16, O113 2.23", "O121": "H124 0.96, Hf97 2.03"}, "bader_charges_e": {"Hf97": 2.72, "Hf108": 2.72, "O121": -1.25}, "gap_eV": {"r²SCAN+rVV10": 4.86, "HSE06-D3(BJ)": 5.98}, "band_edges_from_the_vacuum_eV": {"r²SCAN+rVV10": {"highest_filled": -7.01, "lowest_empty": -2.15}, "HSE06-D3(BJ)": {"highest_filled": -7.74, "lowest_empty": -1.76}}, "dipole_e_Å": 0.01}, {"state": "the arriving gas", "is": "a molecule of C₂H₆S", "lengths_Å": {"S129–H135": 1.34}, "bonded_neighbours_Å": {"S129": "H135 1.34, C128 1.82", "H135": "S129 1.34"}, "bader_charges_e": {"S129": 0.0, "H135": -0.06}, "homo_lumo_gap_eV": {"r²SCAN+rVV10": 5.41, "HSE06-D3(BJ)": 5.79}}, {"state": "the adsorbed complex", "is": "a minimum off the path, the lowest that was found with the gas whole, which may lie at another site", "energy_eV": -1.12, "lengths_Å": {"S129–H135": 1.37, "S129–Hf101": 2.81, "H135–O121": 1.83}, "bonded_neighbours_Å": {"Hf101": "O80 2.05, O105 2.12, O113 2.14, O95 2.15, O111 2.16, O89 2.24, S129 2.81", "O121": "H124 0.96, Hf97 2.08", "S129": "H135 1.37, C128 1.83, Hf101 2.81", "H135": "S129 1.37"}, "bader_charges_e": {"Hf101": 2.69, "O121": -1.25, "S129": -0.21, "H135": 0.15, "sum over the atoms from the gas": 0.04}, "gap_eV": {"r²SCAN+rVV10": 4.55, "HSE06-D3(BJ)": 5.53}, "dipole_e_Å": 0.23, "other_bonds_since_the_reactants": "Hf101–S129 formed"}, {"state": "the path's start", "is": "a minimum", "energy_eV": -0.82, "lengths_Å": {"H135–O121": 1.88, "Hf108–S129": 2.83, "S129–H135": 1.38, "Hf97–O121": 2.02}}, {"state": "the saddle", "is": "a saddle", "energy_eV": -0.79, "lengths_Å": {"H135–O121": 1.42, "Hf108–S129": 2.77, "S129–H135": 1.51, "Hf97–O121": 2.08}, "angles_deg": {"S129–H135–O121": 176, "Hf97–O121–H135": 123, "H135–S129–Hf108": 86}, "imaginary_wavenumber_per_cm": 347, "bonded_neighbours_Å": {"Hf97": "O95 2.06, O121 2.08, O88 2.12, O105 2.15, O109 2.17, O85 2.18, O78 2.31", "Hf108": "O95 2.05, O82 2.07, O87 2.15, O115 2.19, O110 2.19, O113 2.23, S129 2.77", "O121": "H124 0.96, Hf97 2.08", "S129": "H135 1.51, C128 1.83, Hf108 2.77", "H135": "S129 1.51"}, "bader_charges_e": {"Hf97": 2.73, "Hf108": 2.7, "O121": -1.22, "S129": -0.44, "H135": 0.38}, "gap_eV": {"r²SCAN+rVV10": 4.44, "HSE06-D3(BJ)": 5.37}, "dipole_e_Å": 0.28}, {"state": "the path's end", "is": "a minimum", "energy_eV": -1.04, "lengths_Å": {"H135–O121": 1.0, "Hf108–S129": 2.61, "S129–H135": 2.24, "Hf97–O121": 2.24}, "bonded_neighbours_Å": {"Hf97": "O95 2.05, O88 2.11, O105 2.14, O109 2.15, O85 2.16, O78 2.20, O121 2.24", "Hf108": "O95 2.07, O82 2.13, O87 2.18, O115 2.20, O110 2.20, O113 2.21, S129 2.61", "O121": "H124 0.96, H135 1.00, Hf97 2.24", "S129": "C128 1.83, Hf108 2.61", "H135": "O121 1.00"}, "bader_charges_e": {"Hf97": 2.73, "Hf108": 2.68, "O121": -1.24, "S129": -0.64, "H135": 0.62}, "gap_eV": {"r²SCAN+rVV10": 3.59, "HSE06-D3(BJ)": 4.45}, "dipole_e_Å": 0.12}, {"state": "the surface after the step", "is": "a minimum", "lengths_Å": {"Hf108–S129": 2.54}, "bonded_neighbours_Å": {"Hf97": "O95 2.03, O78 2.09, O109 2.09, O88 2.10, O105 2.13, O85 2.15", "Hf108": "O95 2.12, O82 2.13, O87 2.16, O115 2.20, O113 2.20, O110 2.21, S129 2.54", "S129": "C128 1.83, Hf108 2.54"}, "bader_charges_e": {"Hf97": 2.69, "Hf108": 2.67, "S129": -0.62}, "gap_eV": {"r²SCAN+rVV10": 3.33, "HSE06-D3(BJ)": 4.17}, "band_edges_from_the_vacuum_eV": {"r²SCAN+rVV10": {"highest_filled": -5.55, "lowest_empty": -2.22}, "HSE06-D3(BJ)": {"highest_filled": -6.01, "lowest_empty": -1.84}}, "dipole_e_Å": -0.04}, {"state": "the leaving gas", "is": "a molecule of H₂O", "lengths_Å": {"H135–O121": 0.96}, "stiff_vibrations_per_cm": [1641, 3809, 3912], "bonded_neighbours_Å": {"O121": "H135 0.96, H124 0.96", "H135": "O121 0.96"}, "bader_charges_e": {"O121": -1.13, "H135": 0.57}, "homo_lumo_gap_eV": {"r²SCAN+rVV10": 7.22, "HSE06-D3(BJ)": 7.97}}]}, "structures": {"about": "Positions in Å of the reacting groups and the atoms that hold them, with the vacuum along +z. The slab is periodic in its plane, so two bonded atoms may be printed a cell apart. The minima and saddles are r²SCAN+rVV10's.", "the path's start": "O78 -3.98 9.30 12.50; O82 -5.86 6.25 13.61; O85 -2.40 10.87 13.94; O87 -8.64 7.20 13.95; O88 -3.18 7.34 14.11; O95 -5.60 8.74 14.83; Hf97 -3.62 9.29 14.85; O105 -4.72 11.15 14.93; Hf108 -6.87 7.17 15.14; O109 -1.54 8.90 15.43; O110 -7.80 5.22 15.43; O113 -7.97 9.07 15.52; O115 -5.12 6.25 16.09; O121 -3.87 9.16 16.85; H124 -3.08 8.98 17.37; C127 -6.67 10.41 18.53; C128 -7.52 9.16 18.50; S129 -6.59 7.70 17.91; H130 -7.25 11.25 18.92; H131 -5.79 10.29 19.16; H132 -6.29 10.69 17.54; H133 -7.87 8.91 19.51; H134 -8.38 9.27 17.85; H135 -5.42 8.34 17.55", "the path's end": "O78 -3.98 9.31 12.54; O82 -5.85 6.24 13.63; O85 -2.40 10.88 13.91; O87 -8.67 7.21 13.97; O88 -3.17 7.33 14.08; O95 -5.60 8.76 14.82; Hf97 -3.63 9.29 14.71; O105 -4.69 11.13 15.00; Hf108 -6.88 7.19 15.22; O109 -1.65 8.92 15.47; O110 -7.81 5.20 15.36; O113 -7.98 9.10 15.51; O115 -5.07 6.27 16.05; O121 -3.97 8.97 16.90; H124 -3.25 8.62 17.43; C127 -7.20 10.16 18.61; C128 -7.87 8.81 18.47; S129 -6.74 7.54 17.80; H130 -7.89 10.89 19.05; H131 -6.32 10.11 19.25; H132 -6.87 10.56 17.64; H133 -8.20 8.45 19.44; H134 -8.74 8.88 17.82; H135 -4.83 8.55 17.21"}, "notes_on_the_results": {"doubts": ["In the adsorbed complex, from which the barrier counts, the gas is bonded to Hf101 and not to the reacting site. It binds there by 1.12 eV in r²SCAN+rVV10, so much of that value may be its release, and not the reaction's own barrier."]}, "run_times": ["search for the step's paths with the learned potential PET-MAD and D3(BJ) (135 atoms): 4,696 s on 16 vCPUs (AMD EPYC).", "first guesses at the step's saddles with the learned potential PET-MAD and D3(BJ) (135 atoms): 276 s on 16 vCPUs (Intel Xeon).", "searches for saddles and their ends with a learned potential, and not DFT, 3 runs (135 atoms): 20 to 547 s each on one shared H100.", "relaxations with a learned potential, and not DFT, 2 runs (132 to 135 atoms): 34 to 45 s each on one shared H100.", "checks of the proposed structures with the learned potential PET-MAD and D3(BJ), 2 runs (135 atoms): 48 to 213 s each on 8 vCPUs (AMD EPYC, Intel Xeon).", "r²SCAN+rVV10 relaxation in our DFT code, with the learned potential PET-MAD choosing the steps, 10 runs (126 to 135 atoms): 44 to 265 s each on 16 vCPUs (AMD EPYC, Intel Xeon).", "r²SCAN+rVV10 single point in our DFT code, with a search for lower electronic states, 15 runs (126 to 135 atoms): 99 to 519 s each on 16 vCPUs (AMD EPYC, Intel Xeon).", "r²SCAN+rVV10 relaxation of a molecule in our DFT code, with the learned potential PET-MAD choosing the steps, 2 runs (3 to 9 atoms): 17 to 26 s each on 8 vCPUs (AMD EPYC).", "r²SCAN+rVV10 single point of a molecule in our DFT code, with a search for lower electronic states, 4 runs (3 to 9 atoms): 19 to 51 s each on 8 vCPUs (AMD EPYC, Intel Xeon).", "r²SCAN+rVV10 search for saddles and their ends in our DFT code, with the learned potential PET-MAD choosing the steps (135 atoms): 1,383 s on 16 vCPUs (AMD EPYC).", "search for the lowest product with the learned potential PET-MAD and D3(BJ) (135 atoms): 422 s on 16 vCPUs (Intel Xeon).", "rev-vdW-DF2 single point in our DFT code, with a search for lower electronic states, 2 runs (126 to 132 atoms): 54 to 82 s each on 16 vCPUs (AMD EPYC).", "RPBE single point in our DFT code, with a search for lower electronic states, 2 runs (126 to 132 atoms): 48 to 89 s each on 16 vCPUs (AMD EPYC, Intel Xeon).", "HSE06-D3(BJ) single point in our DFT code, with a search for lower electronic states, 2 runs (126 to 132 atoms): 24 to 28 s each on one H200.", "ωB97M-V single point in our DFT code, with a search for lower electronic states, 2 runs (126 to 132 atoms): 46 to 51 s each on one H200.", "rev-vdW-DF2 single point of a molecule in our DFT code, with a search for lower electronic states, 2 runs (3 to 9 atoms): 19 to 20 s each on 8 vCPUs (AMD EPYC).", "RPBE single point of a molecule in our DFT code, with a search for lower electronic states, 2 runs (3 to 9 atoms): 12 to 13 s each on 8 vCPUs (AMD EPYC, Intel Xeon).", "HSE06-D3(BJ) single point of a molecule in our DFT code, with a search for lower electronic states, 2 runs (3 to 9 atoms): 20 to 27 s each on 8 vCPUs (AMD EPYC, Intel Xeon).", "ωB97M-V single point of a molecule in our DFT code, with a search for lower electronic states, 2 runs (3 to 9 atoms): 49 to 75 s each on 8 vCPUs (AMD EPYC, Intel Xeon).", "rev-vdW-DF2 single points on 4 structures in our DFT code, with a search for lower electronic states (135 atoms): 334 s on 16 vCPUs (AMD EPYC).", "RPBE single points on 4 structures in our DFT code, with a search for lower electronic states (135 atoms): 413 s on 16 vCPUs (AMD EPYC).", "HSE06-D3(BJ) single points on 4 structures in our DFT code, with a search for lower electronic states (135 atoms): 98 s on one H200.", "ωB97M-V single points on 4 structures in our DFT code, with a search for lower electronic states (135 atoms): 195 s on one H200.", "r²SCAN+rVV10 single points on 4 structures in our DFT code, with a search for lower electronic states (135 atoms): 2,296 s on 16 vCPUs (AMD EPYC).", "r²SCAN+rVV10 force constants by finite differences in our DFT code, 5 runs (126 to 135 atoms): 1,216 to 2,073 s each on 16 vCPUs (AMD EPYC, Intel Xeon).", "r²SCAN+rVV10 force constants by finite differences in our DFT code, 2 runs (3 to 9 atoms): 70 to 168 s each on 8 vCPUs (AMD EPYC)."]}